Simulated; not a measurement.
{"fragment": "SiH3Cl", "formula": "SiH3Cl", "covered_by": "iPr-dad*, 1 in the cell, or 0.6 a nm²", "abbreviations": {"iPr-dad": "1,4-diisopropyl-1,4-diazabutadiene, C8H16N2"}, "face": "CoSi(100)", "about": "Part of a network of reactions for the thermal atomic layer deposition of CoSi on itself. The slab was cut from the crystal at rev-vdW-DF2's lattice (a = 4.419 Å), and is 7.5 Å thick, with its lowest 50% of atoms held and Co and Si outermost. In rev-vdW-DF2 it had the lowest surface energy, by only 1 to 3%, of 29 endings of 6 low-index faces that aren't polar, each in its smallest cell, at chemical potentials midway between those of the film's equilibria with its two neighbouring solids. In rev-vdW-DF2's tests of this slab with Cl, CO and an adatom, a finer k-mesh than the energies' moved an energy of adsorption by up to 0.008 eV (0.5%), a wider cell (where the site was the same) by 0.005 eV (0.3%), and more held layers by 0.01 eV (0.7%), where the percentages are of those energies' mean size. The clean slab has no moment in rev-vdW-DF2, but r²SCAN+rVV10 has a magnetic state that is 20 meV an atom lower, which isn't used.", "method": "Plane-wave PAW DFT in our DFT code. rev-vdW-DF2 made the structures and vibrations, from starts that learned potentials proposed, and r²SCAN+rVV10, optB88-vdW and RPBE are single points on those structures. optB88-vdW is close kin to rev-vdW-DF2, so their agreement shows little. RPBE has no dispersion, so it binds large fragments too weakly, to the slab and to each other. A star marks what is adsorbed. Energies are electronic, with no zero-point energy unless they say so. PET-MAD ran with D3 dispersion. The slab is Co64Si64, with its lowest 64 atoms held, in a cell of 1.56 nm² by 27.5 Å, with a dipole correction. Its k-mesh is 2×2 shifted for structures and 2×2 shifted for energies, which are extrapolated from a Gaussian smearing of 0.2 eV. Each energy had a search for lower electronic states. rev-vdW-DF2's also tested for a magnet, and the other methods have spin only where it found one. In a bond or a structure the slab's atoms are marked (s) and the layer's (l), and z is from the slab's highest atom under the layer alone. Atoms count as bonded within 1.22 times the sum of their covalent radii plus 0.1 Å, and hollows of different stacking aren't told apart. Wavenumbers are with the slab held still, so by the reduced mass the stretch of a bond to one of its atoms is too low, by up to about half where that atom is much the lighter. The layer is held still too, so the stretch of a heavy atom's bond to one of its light atoms can be several times too low. The layer's copies are spectators, and whatever the equation names is added to them. Every structure has that same count, which stay whole on the slab but are arranged anew, and its energy is taken against the layer alone, as its own search arranged it, which needn't be the lowest way. What is added can squeeze the spectators into the rest of a small cell, which can cost more than on a wide face at this coverage. Only a metal atom that is added, bare or in a complex, may bond to spectators, and not if one of its ligands is their like. Any other bond to one counts as another species, and so as another step. Whether such a layer would form, or last at a process's temperature, isn't tested here.", "the_layer_alone_in_rev-vdW-DF2": {"copies_by_their_bonds": {"C to 1 Co; C to 1 Co and 1 Si; N to 1 Co and 1 Si; N to 1 Si": 1}}, "known_errors": ["Against 9 binding energies of H, O and small molecules on Ru, Rh and Ir, derived from measurements, the mean absolute error was 0.33 eV (29% of the mean size) in rev-vdW-DF2, 0.49 (43%) in r²SCAN+rVV10, 0.33 (29%) in optB88-vdW and 0.29 (25%) in RPBE. In rev-vdW-DF2, all of them were too strong. RPBE's error is mostly that of NH₃ and two alkanes, which it binds too weakly or not at all. In rev-vdW-DF2, 7 differences between them of over 0.2 eV (0.61 on average) were 25% off, and 100% had the right sign. So rev-vdW-DF2 missed our pass mark (0.2 eV and 25%, with differences under 50% off and 85% right in sign). Trends between faces are barely tested. No measured case had a halogen, a precursor or a large ligand, or was on Mo or a compound.", "That check is of clean faces. Among spectators only two values were checked, water's binding among O on Ru and CO's barrier to burning among O on Rh (with 0.44 of a layer, against the measured 0.5), and the mean absolute error was 0.18 eV (20% of the mean size) in rev-vdW-DF2, 0.33 (37%) in r²SCAN+rVV10, 0.18 (21%) in optB88-vdW and 0.27 (30%) in RPBE. These are too few for a pass.", "A lower arrangement may exist. A fragment that is no step's reactant has seldom had such a start.", "Of 161 random states and tops on covered faces, a search twice as long from another seed found one lower by over 0.1 eV for 29 (18%), by 1.12 eV at most, and only a higher one for 25. It found one for 1 of the 2 that had none.", "In 14 random cases with no spin in the narrower cells, VASP's r²SCAN+rVV10 gave the saddles' heights over their two ends within 0.008 eV of this program's on average (1.0% of their mean size), and 0.04 eV at worst."], "search": "The learned potential PET-MAD relaxed 56 starts, and then 32 changes to the lowest. The starts brought the free molecule down onto the layer or into a hole in it, or took its poses from the clean face, so a lower form may lie behind a barrier. Some were set aside, as it broke up (7 starts). Another learned potential relaxed the lowest again. DFT relaxed 4 of the proposed structures.", "reaction": "SiH3Cl(g) → SiH3Cl*", "its_energy_eV": {"covered": {"rev-vdW-DF2": -1.74, "r²SCAN+rVV10": -1.95, "optB88-vdW": -1.69, "RPBE": -0.76, "range": "1.19 eV, 78% of their mean size (0.26 eV without RPBE)", "signs": "agree"}}, "entrance": "PET-MAD pressed the molecule through the layer onto the slab and lifted it off in several ways, and DFT relaxed only the highest point of the lowest one or two, with the height of its centre held and springs that keep its bonds from stretching far, which can raise it. A point whose layer then moved by over 0.8 Å is passed over, so the easiest way in may be lower. It lay 5.5 Å from the slab, and at -0.14 eV against the free molecule in rev-vdW-DF2. So no clear barrier over the gas was seen, but the potential may hide one further in. The layer moved by up to 0.7 Å in that relaxation, so a point further in may lie higher.", "in_rev-vdW-DF2": {"bonded": "Si to 1 Co; H to 1 Co; Cl to 1 Co", "bonds_to_the_slab_Å": {"Si1–Co(s)": [2.23], "H4–Co(s)": [1.53], "Cl5–Co(s)": [2.36]}, "own_bonds_Å": {"Si1–H2": 1.5, "Si1–H3": 1.5, "Si1–H4": 1.85, "Si1–Cl5": 2.3}, "bader_charge_e": -0.25, "bader_charges_e": {"Si1": 2.01, "H2": -0.65, "H3": -0.65, "H4": -0.3, "Cl5": -0.66}, "work_function_eV": {"the_layer_alone": 3.91, "with_it": 4.1}, "wavenumbers_cm-1": "73 103 123 187 278 320 464 492 716 722 831 924 1769 2091 2094", "moment_of_the_cell_μB": {"the_layer_alone": 0.19, "with_it": 0}, "to_the_nearest_spectators_Å": ["H4–H(l) 2.60"], "structure_Å": "Si1 0.00 0.00 2.10; H2 -0.78 0.96 2.95; H3 0.94 -0.71 3.02; H4 1.20 1.26 1.46; Cl5 -1.60 -1.64 2.15; Co(s) 0.70 0.72 0.11; Co(s) -2.34 -2.28 0.00; H(l) 1.38 3.50 2.77"}, "notes": ["So that value says nothing of the layer's effect, and isn't given."], "doubts": ["Some of these results are doubtful; see the notes after them."], "notes_on_the_results": {"doubts": ["On PET-MAD 7 of 56 starts of SiH3Cl* broke up, so it may split where it reaches the slab, as most of those starts put it in a ready hole in the layer. Its state is only the lowest that stayed whole.", "The layer alone has a moment, but r²SCAN+rVV10 would make the whole slab a magnet. So that method ran without spin, and its energy includes rev-vdW-DF2's change with spin, of -0.00 eV."]}, "run_times": ["a search for a fragment's layers with the learned potential PET-MAD (284 atoms): 8,229 s on 16 vCPUs (AMD EPYC).", "anneals by molecular dynamics, and relaxations with a learned potential, and not DFT (154 atoms): 117 s on one shared H100.", "relaxations with a learned potential, and not DFT, 2 runs (154 to 159 atoms): 2 to 3 s each on one shared H100.", "rev-vdW-DF2 relaxation of a slab in our DFT code, 9 runs (154 to 159 atoms): 225 to 737 s each on 16 vCPUs (AMD EPYC, Intel Xeon).", "rev-vdW-DF2 single point on a slab in our DFT code, with a search for lower electronic states, 7 runs (154 to 159 atoms): 61 to 2,216 s each on 16 vCPUs (AMD EPYC, Intel Xeon).", "a search for a fragment's poses with the learned potential PET-MAD (133 atoms): 544 s on 16 vCPUs (AMD EPYC).", "a search for a fragment's poses among spectators with the learned potential PET-MAD (159 atoms): 1,046 s on 16 vCPUs (AMD EPYC).", "r²SCAN+rVV10 single point on a slab in our DFT code, with a search for lower electronic states, 4 runs (154 to 159 atoms): 249 to 405 s each on 16 vCPUs (AMD EPYC).", "optB88-vdW single point on a slab in our DFT code, with a search for lower electronic states, 4 runs (154 to 159 atoms): 151 to 1,454 s each on 16 vCPUs (AMD EPYC, Intel Xeon).", "RPBE single point on a slab in our DFT code, with a search for lower electronic states, 4 runs (154 to 159 atoms): 66 to 1,697 s each on 16 vCPUs (AMD EPYC, Intel Xeon).", "rev-vdW-DF2 force constants of an adsorbate by finite differences in our DFT code (159 atoms): 1,141 s on 16 vCPUs (AMD EPYC).", "rev-vdW-DF2 relaxation with a molecule's height held in our DFT code, with the learned potential PET-MAD choosing the steps, 2 runs (159 atoms): 160 to 327 s each on 16 vCPUs (AMD EPYC, Intel Xeon)."]}